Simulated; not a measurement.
{"formula": "Ba2LaRuO6", "space_group": "C2/m", "property": "magnetic ordering temperature, exchange couplings and magnons", "method": {"name": "r²SCAN linear response, with a classical Monte Carlo", "program": "The DFT code and UppASD 6.0.2", "known_error": "On insulators it came within a fifth of the measured ordering temperature for 10 of 16 in our first test, but within a quarter for only 3 of 11 in a second, where it gave 0.5 to 5 times the measured one."}, "notes": ["These values belong to the calculated collinear order, which may well not be the real one, and another order would have others.", "The spins are turned slightly, with all the electrons free to relax, and the energy is mapped on E = −Σ J e·e over pairs of unit vectors, so a positive J favours parallel spins.", "The response is on a k-mesh of 64 points, with 212 empty bands and a smearing of 0.05 eV.", "The model leaves out anisotropy, which can hold a collinear order against a small gain.", "The Curie–Weiss temperature is much rougher than an ordering temperature, and can have the wrong sign where couplings compete.", "A coupling's neighbours are the number of such pairs that an atom of its first site has, on average.", "With the same couplings, quantum spins S would have mean-field and Curie–Weiss temperatures (S + 1)/S times as large as these classical ones.", "The remaining notes are on the crystal's structure and ground state.", "r²SCAN can choose the wrong magnetic order, or give one to a crystal that really has none."], "caution": "Some of these results are doubtful; see the notes after them.", "structure": {"cell": {"a": 10.446, "b": 6.028, "c": 6.097, "beta": 125.24}, "sites": [["Ba", "4i", 0.2477, 0, 0.7443], ["La", "2a", 0, 0, 0], ["Ru", "2d", 0, 0.5, 0.5], ["O", "4i", 0.2738, 0, 0.2219], ["O", "8j", 0.0278, 0.2709, 0.3029]], "relaxed_in": "r²SCAN", "starting_structure": "a measured one from the Crystallography Open Database"}, "values": {"neel_temperature_K": null, "mean_field_temperature_K": null, "curie_weiss_temperature_K": -185, "model_keeps_the_order": false, "magnon_bandwidth_meV": null, "mean_spins_with_what_they_induce_μB": {"Ru": 2.92}, "chief_couplings": [{"pair": "Ru–Ru", "distance_Å": 6.03, "neighbours": 2, "spins": "parallel", "J_meV": -5.23}, {"pair": "Ru–Ru", "distance_Å": 6.03, "neighbours": 4, "spins": "opposed", "J_meV": -3.87}, {"pair": "Ru–Ru", "distance_Å": 6.07, "neighbours": 4, "spins": "opposed", "J_meV": -3.56}, {"pair": "Ru–Ru", "distance_Å": 6.1, "neighbours": 2, "spins": "parallel", "J_meV": -3.84}]}, "measured": ["The measured magnetic order is antiferromagnetic, in a type IIIa pattern, by neutron diffraction, at low temperature (quoted by Thompson et al., Physical Review B, 2016).", "The measured Néel temperature is 29 K (quoted by Thompson et al., Physical Review B, 2016).", "A real order can be non-collinear, or repeat over a longer distance than any of the few arrangements that are calculated."], "ground_state": {"method": "r²SCAN", "program": "dft", "energy_above_hull_meV_per_atom": 0, "magnetic_order": "antiferromagnetic"}, "notes_on_the_results": {"notes": ["In this calculation it is an insulator.", "All of one atom's couplings add up to: Ru +11.9 meV. In such a sum each counts as positive where it favours this order. The model fades them out between 7 and 14 Å, and each sum is of the faded ones, though the chief couplings are given whole. In the model, parallel spins lie 30 meV per spin above this order, with the structure held.", "Cooled in UppASD, the model ends in another collinear order, 3.3 meV per spin below this order. That gain is 35.4% of the cooled state's energy. In that state the Ru–Ru pairs at 6.03 Å that are parallel in this order have a mean cosine of −1.00, and the Ru–Ru pairs at 6.03 Å that are opposed in this order have a mean cosine of 0.00.", "In a classical Monte Carlo (UppASD) the cooled state orders at 31 K, against 71 K in mean field. Since that state isn't the collinear order that was calculated, neither of its temperatures is given as a value. Couplings from small turns may not hold so far from the calculated order, so they suggest only that turning some spins would lower it. Its layers or chains are hardly coupled, or their couplings cancel, and a lone layer or chain of such spins never quite orders. So the Monte Carlo's figure is only an estimate: the temperature at which the order spreads across the finite sample that was simulated, or across one of its layers. Whether and where the real crystal orders would depend on its anisotropy and on quantum fluctuations, which are left out.", "The remaining notes are on the crystal's structure and ground state.", "The crystal's relaxation began in space group P-1 with 10 atoms in the primitive cell, and ended within 0.03 Å of the higher symmetry of space group C2/m.", "Without a U, the gap in r²SCAN of a compound with moments on an open d shell can be several times too narrow.", "The ground state leaves out spin–orbit coupling, which is strong on Ru, and can change or remove the moments, and with them the order and any gap."]}, "run_times": {"this_property": ["r²SCAN single point (20 atoms, 60 k-points, spin-polarised, light settings): 11 s on 16 vCPUs (AMD EPYC).", "r²SCAN single point with exchange couplings (20 atoms, 64 k-points, spin-polarised): 5.7 min on 16 vCPUs (AMD EPYC).", "UppASD, classical Heisenberg Monte Carlo temperature scan with the model's ground state (2 spins and 78 couplings per cell, supercells of some thousands of spins): 43 s on 16 vCPUs (AMD EPYC).", "Together these used 1.8 vCPU-hours."]}}